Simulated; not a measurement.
{"material": "amorphous Ge₁₉In₁₁Se₇₀", "nominal_atomic_percent": {"Ge": 19.0, "In": 11.0, "Se": 70.0}, "how_its_cells_were_made": "A learned potential (a NEP) cooled 6 melts of about 100 atoms (starting temperature 1200 K) at 0.7 K/ps, under 0.3 GPa, and another, PET-MAD, annealed them. VASP, in r²SCAN+rVV10 without spin, then relaxed each glass's atoms and volume at 0 K. The melts were cooled under a load, which was chosen to bring six trial glasses near their measured densities. So fast a quench leaves more disorder than a real glass has, and the composition may really crystallise or unmix.", "cell": "Number 2 of 6. One cell's values scatter about the glass's.", "atoms_in_the_cell": {"Ge": 19, "In": 12, "Se": 71}, "structure": {"method": "A learned potential's quench, last relaxed in r²SCAN+rVV10 by our DFT code.", "cubic_cell_side_angstrom": 14.413, "positions_angstrom": {"Ge": [[6.07, 9.46, 3.55], [9.52, 4.03, 3.61], [13.35, 8.98, 3.83], [9.1, 12.74, 5.73], [4.76, 6.26, 7.97], [3.91, 13.08, 8.93], [10.51, 14.15, 13.51], [6.93, 9.45, 11.58], [11.91, 5.78, 9.28], [6.95, 13.11, 13.29], [6.34, 13.42, 7.13], [0.97, 0.67, 3.73], [2.32, 5.89, 0.68], [6.96, 6.13, 4.98], [0.46, 11.94, 8.63], [8.64, 2.73, 0.39], [12.91, 2.89, 8.92], [3.63, 14.3, 12.53], [12.87, 11.97, 11.91]], "In": [[1.62, 2.27, 14.35], [11.34, 1.56, 5.99], [1.39, 5.02, 8.88], [13.25, 12.76, 5.0], [6.49, 2.03, 11.69], [11.41, 8.29, 0.72], [14.35, 8.89, 6.91], [2.72, 3.96, 3.19], [10.23, 8.68, 11.61], [8.03, 9.02, 0.52], [9.78, 9.77, 3.88], [13.8, 7.45, 12.35]], "Se": [[0.61, 3.84, 12.54], [12.42, 14.07, 0.48], [10.73, 13.86, 4.46], [1.95, 13.55, 7.69], [5.94, 4.69, 6.59], [6.26, 5.68, 2.73], [3.53, 7.23, 13.47], [11.73, 3.92, 10.74], [9.43, 10.53, 6.34], [1.62, 14.21, 13.76], [0.13, 13.12, 10.67], [5.17, 14.19, 14.37], [8.75, 13.26, 0.45], [10.28, 7.38, 9.18], [10.82, 13.07, 11.45], [12.04, 10.87, 3.15], [5.37, 11.45, 7.9], [7.2, 3.72, 9.82], [9.78, 4.61, 1.32], [1.85, 9.88, 1.33], [5.67, 7.84, 1.81], [13.3, 11.97, 14.27], [1.49, 9.84, 8.8], [3.84, 12.33, 11.17], [6.63, 8.41, 5.59], [10.12, 2.01, 13.08], [7.69, 7.5, 12.71], [8.5, 1.64, 7.01], [14.05, 6.82, 9.8], [12.92, 11.53, 7.31], [3.87, 1.88, 11.34], [0.46, 2.62, 2.38], [3.77, 11.35, 1.75], [7.68, 10.91, 2.55], [8.71, 13.78, 7.92], [12.78, 9.76, 11.08], [11.61, 3.08, 3.98], [9.53, 7.63, 2.44], [3.32, 0.53, 3.92], [6.15, 10.79, 13.43], [7.45, 14.04, 11.23], [8.6, 10.34, 10.26], [2.28, 6.48, 2.94], [3.77, 5.2, 9.79], [1.41, 10.48, 13.59], [0.38, 12.99, 2.91], [8.08, 1.14, 2.12], [6.77, 3.6, 13.75], [0.78, 2.58, 9.31], [2.0, 8.4, 12.21], [6.97, 13.41, 4.85], [3.65, 3.88, 0.64], [5.01, 8.93, 10.27], [4.18, 10.82, 3.97], [11.41, 6.66, 13.04], [13.69, 7.85, 1.76], [5.13, 0.65, 8.29], [10.19, 10.22, 13.93], [11.95, 0.82, 8.38], [9.26, 5.65, 5.32], [12.26, 7.87, 5.61], [14.19, 0.87, 5.76], [9.16, 2.85, 8.97], [0.1, 5.42, 14.24], [1.31, 6.28, 6.55], [12.53, 4.61, 7.28], [0.99, 9.7, 4.64], [3.81, 2.57, 5.01], [6.45, 7.67, 8.87], [3.36, 7.51, 6.51], [7.49, 2.83, 3.76]]}}, "density": {"method": "The volume that VASP's r²SCAN+rVV10 gave after the learned potential's quench.", "known_error": "It was about 4% under the measured density in 32 chalcogenide glasses and films.", "g_per_cm3": 4.64}, "thermal_conductivity": {"method": "Calculated by the harmonic theory of Allen and Feldman, in r²SCAN+rVV10 without spin, by our plane-wave PAW DFT code. That relaxed the cell's atoms again at its volume, to 0.003 eV/Å, and found its force constants by perturbation theory, at 300 eV and Γ. They were interpolated to 4×4×4 wavevectors, with the long-ranged forces of the Born charges. A mode's diffusivity sums its couplings to the others by the heat flux, and we gave that sum's delta function a Gaussian's standard deviation of 0.39 meV, which is four spacings of the lower half of the modes. The modes have Bose–Einstein statistics, and the structure is frozen at every temperature. Anharmonicity, the long free paths of sound waves, any electrons' heat and a film's interfaces are left out.", "known_error": "It usually reads low, and it failed its check on changes. For about 35 chalcogenide glasses and films at room temperature, it gave a median of about 0.75 of the measured value, and 0.6 to 1.15 for eight in ten. Most bulk selenides read about 0.7, as did Ge₂Sb₂Te₅, the best-measured film, while one laboratory's films and two Te-rich glasses mostly read high. It followed the changes among bulk Ge–Ga–Se glasses, but among like tellurides it did worse than assuming none. Other temperatures are unchecked, and many such glasses soften or crystallise below 600 K.", "at_300_k_w_per_m_k": 0.146, "along_x_y_and_z_at_300_k_w_per_m_k": [0.162, 0.128, 0.148], "by_temperature_w_per_m_k": {"100 K": 0.131, "150 K": 0.139, "200 K": 0.143, "250 K": 0.145, "300 K": 0.146, "400 K": 0.147, "500 K": 0.148, "600 K": 0.148}}, "dielectric_response": {"method": "Perturbation theory in r²SCAN+rVV10 by our DFT code, on one shifted k-point, with the ions' part from the harmonic modes at Γ. One soft mode can dominate that part in a cell.", "known_error": "These weren't checked against measurements, and defect levels in a quenched cell's gap can inflate them. In 99 chalcogenide cells the electronic constant was a median 6% above that of a method in VASP, and the static one 9%.", "electronic_dielectric_constant": 6.97, "static_dielectric_constant": 11.6, "mean_born_charges_e": {"Ge": 2.46, "In": 2.92, "Se": -1.15}}, "run_times": ["r²SCAN+rVV10 relaxation, perturbation theory with a field and Allen–Feldman sums in our DFT code (102 atoms): 1,187 s on 16 vCPUs (AMD EPYC)."]}